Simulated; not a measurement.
{"formula": "CdMn2SnCl8", "space_group": "P2/m", "property": "electric field gradients and quadrupole couplings", "method": {"name": "r²SCAN+U+rVV10 (U = 1.7 eV on Mn)", "program": "dft", "known_error": "In our tests on 74 crystals, none a known magnet or with a U, 83 quadrupole couplings lay typically 10% from the measured ones, but small ones can be far off, and in four salts with nearly degenerate d orbitals Fe's Mössbauer splittings were mostly 1.6 to 3 times too large."}, "notes": ["The gradients are for atoms at rest. Vzz is the tensor's principal value of largest size. A coupling is the size of eQVzz/h, for the isotope's tabulated quadrupole moment Q (Stone, IAEA, INDC(NDS)-0833, 2021). A site's number counts its element's sites in the structure's order.", "Spin–orbit coupling is left out, which can move the gradients at and beside Sn. In our tests it moved some heavy elements' by next to nothing, and Bi's in Bi₂Se₃ by over half.", "The gradients are those of the magnetic state, whose order, uneven filling of the orbitals or slight distortion can give a site a gradient or an asymmetry that the structure's symmetry forbids. Where it makes a site's atoms differ, the largest is given. An NQR line leaves out the hyperfine field of that order, which would split it.", "The remaining notes are on the crystal's structure and ground state.", "In our tests on five chlorides and bromides, the gap in r²SCAN with a U was up to 1.5 eV too narrow.", "r²SCAN+U+rVV10 can choose the wrong magnetic order, or give one to a crystal that really has none."], "structure": {"cell": {"a": 5.982, "b": 7.797, "c": 6.317, "beta": 90.38}, "sites": [["Cd", "1a", 0, 0, 0], ["Mn", "2l", 0.5, 0.2432, 0.5], ["Sn", "1b", 0, 0.5, 0], ["Cl", "2m", 0.2645, 0, 0.6551], ["Cl", "2n", 0.276, 0.5, 0.6401], ["Cl", "4o", 0.2565, 0.2338, 0.1697]], "relaxed_in": "r²SCAN+U+rVV10 (U = 1.7 eV on Mn)", "starting_structure": "a calculated one from the Alexandria database"}, "values": {"sites": {"Cd": {"Vzz_1e21_V_per_m2": 3.33, "asymmetry": 0.71}, "Mn": {"Vzz_1e21_V_per_m2": 1.05, "asymmetry": 0.78, "isotope": "55Mn", "quadrupole_coupling_size_MHz": 8.39, "highest_NQR_line_MHz": 2.3}, "Sn": {"Vzz_1e21_V_per_m2": -1.89, "asymmetry": 0.3}, "Cl1": {"Vzz_1e21_V_per_m2": -10.4, "asymmetry": 0.44, "Vzz_axis": "at 83° to its shortest bond (to Mn)", "isotope": "35Cl", "quadrupole_coupling_size_MHz": 20.6, "highest_NQR_line_MHz": 10.6}, "Cl2": {"Vzz_1e21_V_per_m2": -8.69, "asymmetry": 0.07, "Vzz_axis": "at 82° to its shortest bond (to Mn)", "isotope": "35Cl", "quadrupole_coupling_size_MHz": 17.2, "highest_NQR_line_MHz": 8.59}, "Cl3": {"Vzz_1e21_V_per_m2": -9.61, "asymmetry": 0.76, "Vzz_axis": "at 79° to its shortest bond (to Mn)", "isotope": "35Cl", "quadrupole_coupling_size_MHz": 19.0, "highest_NQR_line_MHz": 10.4}}}, "ground_state": {"method": "r²SCAN+U+rVV10", "program": "dft", "energy_above_hull_meV_per_atom": 45, "magnetic_order": "antiferromagnetic"}, "notes_on_the_results": {"notes": ["By Löwdin's projections, Cl1's p orbital along the axis of Vzz holds 1.97 electrons, and the two across it 1.85 each on average; Cl2's p orbital along the axis of Vzz holds 1.95 electrons, and the two across it 1.82 each on average; Cl3's p orbital along the axis of Vzz holds 1.96 electrons, and the two across it 1.81 each on average. These counts move charge from anions to cations, so they compare only between sites with like neighbours, and to about 0.03 electron. In our tests an imbalance of under 0.2 electron followed the gradient poorly."]}, "run_times": {"this_property": ["r²SCAN+U+rVV10 single point with electric field gradients (24 atoms, 80 k-points, spin-polarised): 2.5 min on 16 vCPUs (Intel Xeon).", "r²SCAN+U+rVV10 single point (24 atoms, 80 k-points, spin-polarised): 69 s on 16 vCPUs (Intel Xeon).", "Together these used 59 vCPU-minutes."]}}